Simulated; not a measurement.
{"formula": "Sr2GaSiP", "space_group": "P2_1/m", "property": "electric field gradients and quadrupole couplings", "method": {"name": "r²SCAN+rVV10", "program": "dft", "known_error": "In our tests on 74 crystals, 83 quadrupole couplings of various elements lay typically 10% from the measured ones, and within 25% four times in five, though small ones can be far off."}, "notes": ["The gradients are for atoms at rest. Vzz is the tensor's principal value of largest size. A coupling is the size of eQVzz/h, for the isotope's tabulated quadrupole moment Q (Stone, IAEA, INDC(NDS)-0833, 2021). A site's number counts its element's sites in the structure's order."], "caution": "Some of these results are doubtful; see the notes after them.", "structure": {"cell": {"a": 7.446, "b": 4.199, "c": 9.317, "beta": 107.5}, "sites": [["Sr", "2e", 0.1842, 0.25, 0.4029], ["Sr", "2e", 0.231, 0.25, 0.964], ["Ga", "2e", 0.5024, 0.25, 0.7344], ["Si", "2e", 0.68, 0.25, 0.3004], ["P", "2e", 0.823, 0.25, 0.8232]], "relaxed_in": "r²SCAN+rVV10", "starting_structure": "a calculated one from the Alexandria database"}, "values": {"sites": {"Sr1": {"Vzz_1e21_V_per_m2": 6.65, "asymmetry": 0.24, "isotope": "87Sr", "quadrupole_coupling_size_MHz": 49.0, "highest_NQR_line_MHz": 8.14}, "Sr2": {"Vzz_1e21_V_per_m2": 3.39, "asymmetry": 0.6, "isotope": "87Sr", "quadrupole_coupling_size_MHz": 25.0, "highest_NQR_line_MHz": 4.04}, "Ga": {"Vzz_1e21_V_per_m2": 14.3, "asymmetry": 0.15, "Vzz_axis": "along c", "isotope": "69Ga", "quadrupole_coupling_size_MHz": 59.2, "highest_NQR_line_MHz": 29.7}, "Si": {"Vzz_1e21_V_per_m2": -1.19, "asymmetry": 0.66}, "P": {"Vzz_1e21_V_per_m2": -5.27, "asymmetry": 0.84}}}, "ground_state": {"method": "r²SCAN+rVV10", "program": "dft", "energy_above_hull_meV_per_atom": 102, "magnetic_order": "none"}, "notes_on_the_results": {"notes": ["By Löwdin's projections, Ga's p orbital along the axis of Vzz holds 0.64 electrons, and the two across it 0.74 each on average. These counts move charge from anions to cations, so they compare only between sites with like neighbours, and to about 0.03 electron. In our tests an imbalance of under 0.2 electron followed the gradient poorly.", "Where the asymmetry is near 1, Vzz's sign and axis say little.", "The remaining notes are on the crystal's structure and ground state.", "In r²SCAN+rVV10, a gap as narrow as this crystal's is often half the real one, or less."]}, "run_times": {"this_property": ["r²SCAN+rVV10 single point with electric field gradients (10 atoms, 144 k-points): 9 s on 16 vCPUs (AMD EPYC).", "r²SCAN+rVV10 single point (10 atoms, 144 k-points): 8 s on 16 vCPUs (AMD EPYC).", "Together these used 4.5 vCPU-minutes."]}}